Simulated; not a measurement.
{"formula": "CoP2", "space_group": "P2_1/c", "property": "relaxed structure and ground state", "method": {"name": "PBE+U (U = 3.32 eV on Co)", "program": "dft", "in_general": "The crystal is relaxed with density functional theory in a plane-wave PAW code, using PBE+U, with spin. That is PBE, a GGA functional, with Dudarev's U of 2.4 eV on V, 2.8 eV on Cr, 3.9 eV on Mn, 3.5 eV on Fe, 3.32 eV on Co, 6.2 eV on Ni, 4.38 eV on Mo and 6.2 eV on W. DFT starts from a learned potential's guess (PET-MAD or PET-OMat) where that lies near the starting structure, and from the starting structure too where the guess goes far. A few collinear magnetic orders are tried wherever a moment survives, and the relaxation keeps the starting symmetry unless such an order, or an order of the orbitals, lowers it. All this is at 0 K, for perfectly ordered crystals, without zero-point energy, spin–orbit coupling or long-range dispersion forces. Each U acts on the metal's d orbitals, made orthogonal to its neighbours' orbitals. The values are those that Wang et al. use (2021, Sci. Rep. 11, 15496), but we refitted V's, Cr's and Fe's to measured enthalpies, since theirs act on other orbitals and are too strong on these. With a U the d electrons can settle in several states, so the DFT code searches for the lowest within the cell. Where its orbitals have less symmetry than the crystal, the atoms are free to follow."}, "structure": {"cell": {"a": 5.556, "b": 5.563, "c": 5.616, "beta": 115.45}, "sites": [["Co", "4e", 0.2299, 0.0017, 0.2152], ["P", "4e", 0.1602, 0.1279, 0.8186], ["P", "4e", 0.3402, 0.6271, 0.1355]], "relaxed_in": "PBE+U (U = 3.32 eV on Co)", "starting_structure": "a measured one from the Crystallography Open Database", "before_relaxation": {"space_group": "P2_1/c", "cell": {"a": 5.551, "b": 5.549, "c": 5.614, "beta": 114.71}, "sites": [["Co", "4e", 0.2292, 0.0012, 0.2141], ["P", "4e", 0.1617, 0.1279, 0.818], ["P", "4e", 0.341, 0.6267, 0.1352]]}}, "values": {"volume_Å3_per_atom": 13.06, "density_g_per_cm3": 5.12, "band_gap_eV": 0.13, "least_direct_gap_eV": 0.13, "magnetic_order": "none"}, "measured": ["Measured at an unlisted temperature: a = 5.551 Å, b = 5.549 Å, c = 5.614 Å and β = 114.71° (Jeitschko et al., Journal of Solid State Chemistry 52, 320, 1984; COD 1536136). The relaxed volume is 0.2% smaller. In the measured cell, the relaxed fractional coordinates put every atom within 0.01 Å of its measured place."], "notes_on_the_results": {"notes": ["Relaxed CoP₂: space group P2_1/c, 12 atoms in the primitive cell, 13.06 Å³ per atom, 5.12 g/cm³", "Neighbours: Co has 6 P at 2.20 to 2.28 Å and 1 Co at 2.66 Å [CoP₆ octahedron, angles 79 to 106°]. P1 has 3 Co (1 at 2.20, 1 at 2.21 and 1 at 2.22 Å) and 1 P at 2.23 Å. P2 has 1 P at 2.23 Å and 3 Co (2 at 2.27 and 1 at 2.28 Å).", "Formation energy: not given, since in PBE+U it is measured from an energy of Co fitted to oxides and halides, which may not hold here. In our tests in r²SCAN+U such fitted energies put FeS₂, MoS₂, VN, WC and NiAl 0.3 to 0.6 eV per atom above their measured enthalpies.", "Energy above competing phases: not given, for the same reason.", "Magnetism: no moments survive from a start with parallel spins.", "Occupations of the d shells' natural orbitals, out of 1 for each spin, with U = 3.32 eV on Co: Co, 0.92 × 2, 0.86, 0.67, 0.64 in both spins.", "Band gap (PBE+U): 0.13 eV, direct, at the zone-boundary point k = (0.5, 0, 0). Here k is in the reciprocal axes of the conventional cell."], "on_the_method": {"caveats": ["Formation energy: not given, since in PBE+U it is measured from an energy of Co fitted to oxides and halides, which may not hold here. In our tests in r²SCAN+U such fitted energies put FeS₂, MoS₂, VN, WC and NiAl 0.3 to 0.6 eV per atom above their measured enthalpies."]}}, "run_times": {"this_calculation": ["The learned potential PET-OMat, first guess at the structure, which DFT may not use (12 atoms): 7 s on 4 vCPUs (Intel Xeon).", "PBE+U single point, 6 runs (12 atoms): from 5 s (72 k-points, light settings) to 12 s (256 k-points) on 4 vCPUs (AMD EPYC), summing to 50 s.", "PBE+U relaxation (12 atoms, 128 k-points, 7 steps): 16 s on 4 vCPUs (AMD EPYC).", "PBE+U single point with band energies (12 atoms, 240 k-points, bands at 245 k-points): 31 s on 16 vCPUs (Intel Xeon).", "PBE+U single point with band energies, 2 runs (12 atoms, 240 k-points): 10 s (bands at 17 k-points) and 11 s (bands at 74 k-points) on 4 vCPUs (AMD EPYC).", "Together these used 15 vCPU-minutes."]}}